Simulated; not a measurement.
{"defect": "Cl in place of O", "place": "1.5 Å from the electrode's outer plane at interface 1", "stack": "amorphous Al₂O₃ between Mo(110) electrodes with 6.2 more O per nm²", "series": ["Cl in place of O, in a stack of amorphous Al₂O₃ between Mo(110) electrodes with 6.2 more O per nm², by its depth", "Impurities in place of O at interface 1, in a stack of amorphous Al₂O₃ between Mo(110) electrodes with 6.2 more O per nm², by the element", "Cl in place of O at the interface, for amorphous Al₂O₃ between electrodes, by the electrode"], "model": "The clean cell has 259 atoms and an area of 112 Å², with sides of 10.3 and 10.9 Å. It repeats the electrode and the oxide with no vacuum, so it's a shorted capacitor with two interfaces, whose outer planes of metal are 19.3 Å apart. The electrode is 5 atomic planes of bcc Mo(110). It has r²SCAN's lattice. The oxide has 7 O atoms beyond its formula for each interface. So thin a glass lies partly in layers along the electrodes. The learned potential PET-MAD melted the oxide and cooled it over 19 ps to its bulk's density, with springs that kept the electrode whole and the layers from mixing. r²SCAN took one of 3 such stacks, in which less space charge was frozen than in the lowest, tried 14 local disturbances on it (none of the last round lowered it by over 0.06 eV), and relaxed its atoms and period. It is one model, and a real interface has many structures. A barrier comes from a straight line through the oxide's inner potentials, extended towards the metal, though in a glass they can bend. ", "method": "Plane-wave PAW DFT, with waves that fade out about a cutoff of 510 eV and end at 561, a shifted 2×2×1 k-mesh and 0.2 eV of Gaussian smearing, extrapolated to none. The meta-GGA r²SCAN relaxed all the atoms. The screened hybrid HSE06, the meta-GGA LAK and the GGA PBEsol are single points on its structures. Each functional's last run had a search for lower electronic states, and a free spin unless a note says otherwise. A hybrid gives the oxide the widest gap of these, and is the least suited to the metal. The learned potential PET-MAD relaxed 15 starts at this site. r²SCAN relaxed 3 of the resulting forms. Before r²SCAN's lowest form was chosen, another learned potential relaxed 64 distortions of the best so far, and r²SCAN relaxed 1 of the new forms that it gave. The lattice is the clean stack's. Every formation energy includes r²SCAN's step to a 4×4×1 mesh, which is −0.01 eV. The oxide's band edges are its bulk's in the same functional, lined up by the potential at its inner atoms. A glass's lie in the tails of its bands. The cell is neutral, so any charge on the defect comes from the electrodes, whose Fermi level sets it. Every value is for this cell's 8.9 × 10¹³ defects per cm², with no correction to a lone defect. Inside the oxide that density favours smaller charges, lowers a positive defect's levels and raises a negative one's. No value has vibrations or temperature.", "known_errors": "Against 10 measured barriers for electrons, in stacks with stoichiometric interfaces, HSE06 was 1.34 eV off on average (42% of their size), mostly too low. That failed our check, as it did no better between like cases than predicting no change. Against 8 measured barriers for electrons, in stacks with oxidised interfaces, HSE06 was 0.80 eV off on average (25% of their size), mostly too low. That failed our check, as it did no better between like cases than predicting no change. A defect's shift of the barrier had the measured sign in 9 of 9 cases in HSE06, as a median over sites, though 7 of those medians were under 0.1 eV. No formation energy or size of a shift was checked. Where this model's barriers differ from a real gate's, a defect inside the oxide can take another charge there, and its energy differs by about its charge times that. In r²SCAN, doubling the cell's area (at one k-point) lowered the formation energies of charged defects inside the oxide by 0.07 to 0.21 eV in HfO₂ (four cases, averaging 3.5% of their mean size) and by 0.4 to 0.5 eV in SiO₂ (three, 23%). It moved two in amorphous Al₂O₃ by −0.1 and +0.7 eV, the second of which had rebuilt the small cell's glass, and two at an interface by up to 0.06 eV. A harder search, from other random starts, agreed within 0.02 eV in 22 of 23 sampled cases, and lowered one O vacancy in a glass by 1.4 eV (23%). Both used only PET-MAD. Further starts from another learned potential lowered 5 of 50 cases by over 0.1 eV, by a median of 0.4 eV (19%) and up to 4.8, and the method says whether this case had those. No search annealed, so a lower form can still be missed, above all in a glass.", "notes": ["In r²SCAN the bonding also changed over 5 Å from the defect (O147–Al217), which is particular to this model, and the bands' shifts include that dipole."], "conventions": "A formation energy exchanges atoms with Cl₂ molecules and O₂ molecules. Edges and peaks count from the Fermi level, and the near atoms' places from the defect, with z rising through the oxide from interface 1 to 2. The barrier runs from the Fermi level to the oxide's conduction edge. The bands' shift fades towards a far electrode because the two are shorted. The barrier's shift follows that of the bands back to the nearer interface, and a positive one raises the electrode's effective work function. A peak is one in the density of Kohn–Sham states on the oxide's atoms near the defect, between −5 and +2.8 eV, and isn't a charge transition level. An orbital of both spins that lay wholly on those atoms would count as two states.", "the_site_in_the_clean_stack_in_r²SCAN": [{"atom": "O150", "bonds_angstrom": ["Al 2.05", "Mo 2.06", "Mo 2.09", "Mo 2.23"], "bader_charge": -1.29}], "formation_energy_eV": {"HSE06": 2.97, "LAK": 3.29, "r²SCAN": 3.11, "PBEsol": 2.91}, "electron_barrier_of_the_clean_interface_eV": {"HSE06": 1.79, "LAK": 1.5, "r²SCAN": 1.46, "PBEsol": 1.01}, "shift_of_that_barrier_eV": {"HSE06": -0.13, "LAK": -0.12, "r²SCAN": -0.11, "PBEsol": -0.1}, "agreement_of_the_functionals": {"formation_energy": "the same sign in all, with a spread of 0.38 eV, or 12% of its mean size", "shift_of_the_barrier": "the same sign in all, with a spread of 0.03 eV, or 26% of its mean size"}, "relaxed_structure": {"r²SCAN": {"bonds_angstrom": {"Cl260": {"Mo71": 2.38, "Mo75": 2.44, "Mo70": 2.46, "Al113": 2.56}}, "broken_bonds_angstrom": {"Mo80–O165": 2.87, "O147–Al217": 2.54}, "largest_move_of_a_host_atom_angstrom": {"within 5 Å": 0.39, "beyond": 0.35}, "near_atoms_angstrom": {"Cl260": [0.0, 0.0, 0.0], "Mo71": [-1.1, 1.21, -1.73], "Mo75": [-0.69, -1.67, -1.63], "Mo70": [1.85, 0.4, -1.57], "Al113": [0.78, 2.15, 1.16], "O227": [-0.88, 1.71, 1.84], "O109": [-0.88, -1.3, 2.22], "O250": [0.36, -2.71, -0.12], "O251": [2.15, 1.95, -0.11], "O214": [1.36, 0.96, 2.39], "O252": [2.8, -0.9, -0.19], "Al161": [0.34, -2.5, 1.66], "Al222": [-0.29, 0.28, 3.0], "O215": [-3.3, -0.51, 0.55], "Al197": [-2.56, -1.61, 1.72], "Mo74": [2.0, -2.42, -1.52], "O108": [1.85, -1.9, 2.47]}}}, "other_minima_without_the_electronic_search": {"r²SCAN": [{"eV_higher": 0.47, "bonded_to": "three Mo and one Al"}]}, "electrons": {"HSE06": {"oxide_edges_nearest_the_defect_in_the_clean_stack_eV": {"valence": -3.65, "conduction": 1.79}, "those_edges_as_the_layer_of_defects_shifts_them_eV": {"valence": -3.73, "conduction": 1.71}, "peaks_that_it_adds_in_that_gap": "none found", "bader_electrons_gained_by_the_electrode": 0.5, "bader_charges": {"Cl260": -0.71, "Mo71": 0.26, "Mo75": 0.37, "Mo70": 0.59, "Al113": 2.52}, "their_changes_from_the_clean_stack": {"Mo71": -0.18, "Mo75": -0.14, "Mo70": -0.21, "Al113": -0.02}, "spin_on_the_near_atoms_muB": 0.0, "shift_of_the_oxide's_bands_eV_by_distance_from_that_interface": {"4 Å": -0.09, "7 Å": -0.1, "10 Å": -0.07, "13 Å": -0.05, "16 Å": -0.03}}, "LAK": {"oxide_edges_nearest_the_defect_in_the_clean_stack_eV": {"valence": -2.98, "conduction": 1.5}, "those_edges_as_the_layer_of_defects_shifts_them_eV": {"valence": -3.04, "conduction": 1.44}, "peaks_that_it_adds_in_that_gap": "none found", "bader_electrons_gained_by_the_electrode": 0.46, "bader_charges": {"Cl260": -0.75, "Mo71": 0.26, "Mo75": 0.37, "Mo70": 0.59, "Al113": 2.54}, "their_changes_from_the_clean_stack": {"Mo71": -0.17, "Mo75": -0.14, "Mo70": -0.21, "Al113": -0.02}, "spin_on_the_near_atoms_muB": 0.0, "shift_of_the_oxide's_bands_eV_by_distance_from_that_interface": {"4 Å": -0.07, "7 Å": -0.09, "10 Å": -0.07, "13 Å": -0.05, "16 Å": -0.03}}, "r²SCAN": {"oxide_edges_nearest_the_defect_in_the_clean_stack_eV": {"valence": -2.92, "conduction": 1.46}, "those_edges_as_the_layer_of_defects_shifts_them_eV": {"valence": -2.97, "conduction": 1.4}, "peaks_that_it_adds_in_that_gap": "none found", "bader_electrons_gained_by_the_electrode": 0.46, "bader_charges": {"Cl260": -0.72, "Mo71": 0.26, "Mo75": 0.37, "Mo70": 0.6, "Al113": 2.53}, "their_changes_from_the_clean_stack": {"Mo71": -0.17, "Mo75": -0.13, "Mo70": -0.2, "Al113": -0.02}, "spin_on_the_near_atoms_muB": 0.0, "shift_of_the_oxide's_bands_eV_by_distance_from_that_interface": {"4 Å": -0.07, "7 Å": -0.08, "10 Å": -0.06, "13 Å": -0.05, "16 Å": -0.03}}, "PBEsol": {"oxide_edges_nearest_the_defect_in_the_clean_stack_eV": {"valence": -2.6, "conduction": 1.01}, "those_edges_as_the_layer_of_defects_shifts_them_eV": {"valence": -2.66, "conduction": 0.95}, "peaks_that_it_adds_in_that_gap": "none found", "bader_electrons_gained_by_the_electrode": 0.45, "bader_charges": {"Cl260": -0.68, "Mo71": 0.26, "Mo75": 0.36, "Mo70": 0.59, "Al113": 2.46}, "their_changes_from_the_clean_stack": {"Mo71": -0.16, "Mo75": -0.13, "Mo70": -0.18, "Al113": -0.03}, "spin_on_the_near_atoms_muB": 0.0, "shift_of_the_oxide's_bands_eV_by_distance_from_that_interface": {"4 Å": -0.07, "7 Å": -0.08, "10 Å": -0.05, "13 Å": -0.04, "16 Å": -0.02}}}, "run_times": ["search of the defect's forms with the learned potential PET-MAD (259 atoms): 334 s on 16 vCPUs (AMD EPYC).", "relaxation with r²SCAN, 6 runs (259 atoms): 69 to 426 s each on 16 vCPUs (AMD EPYC, Intel Xeon).", "single point with r²SCAN, 4 runs (259 atoms): 315 to 1,125 s each on 16 vCPUs (AMD EPYC).", "relaxations with a learned potential, and not DFT (259 atoms): 15 s on one shared H100.", "single point with HSE06, 2 runs (259 atoms): 155 to 185 s each on one H200.", "single point with LAK, 2 runs (259 atoms): 894 to 1,748 s each on 16 vCPUs (AMD EPYC).", "single point with PBEsol, 2 runs (259 atoms): 379 to 928 s each on 16 vCPUs (AMD EPYC)."]}